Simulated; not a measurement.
{"material": "monolayer GaTe on Co(0001)", "family": "contacts to monolayer semiconductors", "design": {"channel": "GaTe", "contact": "Co", "face": null}, "system": "monolayer GaTe on Co(0001)", "channel": "GaTe", "contact": "Co", "contact_structure": "hcp", "contact_face": "(0001)", "method": "One unstrained sheet on a slab of the contact, relaxed in r²SCAN+rVV10 by our DFT code, with 0.1 eV of Gaussian smearing, from a structure that the learned potential PET-MAD had chosen and relaxed. The free sheet's HSE06 band edges, with spin–orbit shifts from r²SCAN in VASP, are placed by the electrostatic potential at the sheet's innermost atoms. The values are the cells' weighted mean.", "check_against_measurements": {"summary": "Against published spectra of 18 monolayers on clean conductors (such as those of Bruix et al.), hole barriers were 0.20 eV off (root mean square, and 0.64 at worst), and the change from one channel to another 0.13 eV off, while three monolayer transistors' electron barriers (Xing et al. and Liu et al.) were 0.16 to 0.63 eV under the calculated ones. The change from one contact to another is much less sure: in those spectra it was 0.23 eV off, no better than predicting no change (0.20), and in devices, mostly of thicker flakes that were calculated as one sheet, it was 0.34 eV off against 0.42, a gain that rests on one laboratory's series, with only 5 of 14 large calculated changes measured at half their size or more. One more measured contact gave no result, as its relaxation didn't settle. A later comparison, with one spectrum each of MoSSe, WSSe, PtTe₂, phosphorene, arsenene and PbI₂ (such as that of Sakano et al.), was worse: their hole barriers were 0.38 eV off (0.73 for phosphorene), and a change of channel 0.41 eV, against 0.73 for predicting none. Beyond those, only the dichalcogenides of Mo and W, PtSe₂, InSe and GaSe were compared. The other properties, the metallic compounds and most of the other contacts weren't.", "properties": {"electron barrier": {"bar": "missed, with an error of 0.23 eV in a change of contact in spectra, against 0.20 for predicting no change, though it met the bar in devices and, over all the spectra, for a change of channel", "least_change_taken_as_resolved": "0.45 eV"}, "hole barrier": {"bar": "missed, with an error of 0.23 eV in a change of contact in spectra, against 0.20 for predicting no change, though it met the bar in devices and, over all the spectra, for a change of channel", "least_change_taken_as_resolved": "0.45 eV"}}, "failed": {"a barrier's change between two contacts, against spectra": "an error in a change of 0.23 eV, against a bar of 0.40 and 0.20 for predicting no change, though it beat that against devices"}}, "limits": "This is an ideal, clean and static contact to an undoped sheet, unlike a metal that is evaporated straight onto one. The free sheet's edges are moved rigidly, which leaves out the contact's screening of the gap and the mixing of their states. Barriers read from transistors can be far lower. Only pure Fe, Co and Ni have spin, and no charge density wave is looked for, though a contact's free top layer can relax into one. The sheet can shift one thin slab's work function by up to about 0.3 eV.", "caution": "Some of these results are doubtful; see the notes after them.", "definitions": "The electron barrier is the sheet's conduction edge less the Fermi level, and the hole barrier the Fermi level less its valence edge. The spacing is between the two facing planes of atoms. The work of separation parts the two without letting either relax.", "free_sheet": {"structure": "GaSe type", "lattice_A": [4.064, 4.064], "ionisation_energy_eV": 5.626, "electron_affinity_eV": 3.504}, "values": {"electron_barrier_eV": 0.573, "hole_barrier_eV": 1.549, "work_function_of_slab_underside_eV": 5.071, "vacuum_level_change_on_adding_sheet_eV": -0.973, "rigid_work_of_separation_J_per_m2": 1.016, "spacing_between_outer_planes_A": 2.458}, "cells": [{"contact_thickness": "5 planes", "contact_strains": [0.0012, 0.0012], "area_A2": 100.12, "weight": 0.5, "values": {"electron_barrier_eV": 0.586, "hole_barrier_eV": 1.537, "work_function_of_slab_underside_eV": 5.07, "vacuum_level_change_on_adding_sheet_eV": -0.957, "rigid_work_of_separation_J_per_m2": 0.995, "spacing_between_outer_planes_A": 2.459}, "largest_force_eV_per_A": 0.011, "structure_from_learned_potential": {"cell_A": [[-2.032, 10.558, 0.0], [-8.128, -7.039, 0.0], [0.0, 0.0, 29.109]], "symbols": ["Ga", "Ga", "Te", "Te", "Ga", "Ga", "Te", "Te", "Ga", "Ga", "Te", "Te", "Ga", "Ga", "Te", "Te", "Ga", "Ga", "Te", "Te", "Ga", "Ga", "Te", "Te", "Ga", "Ga", "Te", "Te", "Co", "Co", "Co", "Co", "Co", "Co", "Co", "Co", "Co", "Co", "Co", "Co", "Co", "Co", "Co", "Co", "Co", "Co", "Co", "Co", "Co", "Co", "Co", "Co", "Co", "Co", "Co", "Co", "Co", "Co", "Co", "Co", "Co", "Co", "Co", "Co", "Co", "Co", "Co", "Co", "Co", "Co", "Co", "Co", "Co", "Co", "Co", "Co", "Co", "Co", "Co", "Co", "Co", "Co", "Co", "Co", "Co", "Co", "Co", "Co", "Co", "Co", "Co", "Co", "Co", "Co", "Co", "Co", "Co", "Co", "Co", "Co", "Co", "Co", "Co", "Co", "Co", "Co", "Co", "Co", "Co", "Co", "Co", "Co", "Co", "Co", "Co", "Co", "Co", "Co", "Co", "Co", "Co", "Co", "Co"], "positions_A": [[-7.909, 5.188, 20.752], [-7.895, 5.215, 18.292], [-7.895, 7.522, 22.06], [-7.904, 7.565, 16.936], [-9.921, 8.718, 20.801], [-9.934, 8.732, 18.346], [-9.938, 11.05, 22.109], [-9.936, 11.041, 16.893], [-5.873, 8.699, 20.756], [-5.839, 8.648, 18.296], [-5.88, 11.043, 22.054], [-5.869, 11.041, 17.074], [-7.929, 12.23, 20.796], [-7.936, 12.201, 18.34], [-7.91, 14.584, 22.054], [-7.942, 14.543, 16.933], [-1.811, 8.678, 20.807], [-1.783, 8.66, 18.352], [-1.807, 11.049, 22.053], [-1.82, 11.025, 17.083], [-3.846, 12.222, 20.793], [-3.842, 12.207, 18.362], [-3.846, 14.572, 22.055], [-3.832, 14.547, 17.079], [-5.876, 15.74, 20.756], [-5.916, 15.717, 18.299], [-5.889, 18.075, 22.064], [-5.83, 18.044, 16.932], [-7.603, -4.64, 14.641], [-5.242, -3.894, 14.67], [-7.047, -2.236, 14.674], [-8.875, -0.558, 14.673], [-4.712, -1.485, 14.651], [-6.52, 0.182, 14.674], [-8.34, 1.852, 14.674], [-2.352, -0.726, 14.642], [-4.158, 0.92, 14.688], [-5.982, 2.605, 14.674], [-7.798, 4.252, 14.649], [0.001, 0.013, 14.689], [-1.814, 1.667, 14.621], [-3.621, 3.328, 14.642], [-5.45, 5.0, 14.67], [-1.293, 4.069, 14.689], [-3.097, 5.752, 14.651], [-4.918, 7.413, 14.67], [-2.578, 8.148, 14.673], [-8.021, -3.272, 12.776], [-5.668, -2.532, 12.776], [-7.486, -0.864, 12.776], [-9.304, 0.803, 12.776], [-5.133, -0.124, 12.776], [-6.951, 1.544, 12.776], [-8.769, 3.211, 12.776], [-2.78, 0.617, 12.776], [-4.599, 2.284, 12.776], [-6.417, 3.952, 12.776], [-6.203, -4.94, 12.776], [-0.428, 1.358, 12.776], [-2.246, 3.025, 12.776], [-4.064, 4.692, 12.776], [-5.882, 6.36, 12.776], [-1.711, 5.434, 12.776], [-3.529, 7.1, 12.776], [-3.315, -1.791, 12.776], [-2.994, 9.508, 12.776], [-7.593, -4.631, 10.828], [-5.24, -3.89, 10.828], [-7.058, -2.223, 10.828], [-8.876, -0.556, 10.828], [-4.706, -1.482, 10.828], [-6.524, 0.185, 10.828], [-8.342, 1.852, 10.828], [-2.353, -0.741, 10.828], [-4.171, 0.926, 10.828], [-5.989, 2.593, 10.828], [-7.807, 4.26, 10.828], [0.0, 0.0, 10.828], [-1.818, 1.667, 10.828], [-3.636, 3.334, 10.828], [-5.454, 5.001, 10.828], [-1.283, 4.075, 10.828], [-3.101, 5.742, 10.828], [-4.919, 7.409, 10.828], [-2.567, 8.15, 10.828], [-8.021, -3.272, 8.883], [-5.668, -2.532, 8.883], [-7.486, -0.864, 8.883], [-9.304, 0.803, 8.883], [-5.133, -0.124, 8.883], [-6.951, 1.544, 8.883], [-8.769, 3.211, 8.883], [-2.78, 0.617, 8.883], [-4.599, 2.284, 8.883], [-6.417, 3.952, 8.883], [-6.203, -4.94, 8.883], [-0.428, 1.358, 8.883], [-2.246, 3.025, 8.883], [-4.064, 4.692, 8.883], [-5.882, 6.36, 8.883], [-1.711, 5.434, 8.883], [-3.529, 7.1, 8.883], [-3.315, -1.791, 8.883], [-2.994, 9.508, 8.883], [-7.593, -4.631, 7.0], [-5.24, -3.89, 7.0], [-7.058, -2.223, 7.0], [-8.876, -0.556, 7.0], [-4.706, -1.482, 7.0], [-6.524, 0.185, 7.0], [-8.342, 1.852, 7.0], [-2.353, -0.741, 7.0], [-4.171, 0.926, 7.0], [-5.989, 2.593, 7.0], [-7.807, 4.26, 7.0], [0.0, 0.0, 7.0], [-1.818, 1.667, 7.0], [-3.636, 3.334, 7.0], [-5.454, 5.001, 7.0], [-1.283, 4.075, 7.0], [-3.101, 5.742, 7.0], [-4.919, 7.409, 7.0], [-2.567, 8.15, 7.0]]}, "structure_after_dft": {"cell_A": [[-2.032, 10.558, 0.0], [-8.128, -7.039, 0.0], [0.0, 0.0, 29.109]], "symbols": ["Ga", "Ga", "Te", "Te", "Ga", "Ga", "Te", "Te", "Ga", "Ga", "Te", "Te", "Ga", "Ga", "Te", "Te", "Ga", "Ga", "Te", "Te", "Ga", "Ga", "Te", "Te", "Ga", "Ga", "Te", "Te", "Co", "Co", "Co", "Co", "Co", "Co", "Co", "Co", "Co", "Co", "Co", "Co", "Co", "Co", "Co", "Co", "Co", "Co", "Co", "Co", "Co", "Co", "Co", "Co", "Co", "Co", "Co", "Co", "Co", "Co", "Co", "Co", "Co", "Co", "Co", "Co", "Co", "Co", "Co", "Co", "Co", "Co", "Co", "Co", "Co", "Co", "Co", "Co", "Co", "Co", "Co", "Co", "Co", "Co", "Co", "Co", "Co", "Co", "Co", "Co", "Co", "Co", "Co", "Co", "Co", "Co", "Co", "Co", "Co", "Co", "Co", "Co", "Co", "Co", "Co", "Co", "Co", "Co", "Co", "Co", "Co", "Co", "Co", "Co", "Co", "Co", "Co", "Co", "Co", "Co", "Co", "Co", "Co", "Co", "Co"], "positions_A": [[-7.908, 5.172, 20.974], [-7.914, 5.179, 18.52], [-7.896, 7.513, 22.25], [-7.896, 7.526, 17.166], [-9.922, 8.706, 21.005], [-9.916, 8.731, 18.551], [-9.94, 11.041, 22.29], [-9.941, 11.041, 17.116], [-5.878, 8.698, 20.972], [-5.871, 8.698, 18.518], [-5.884, 11.037, 22.255], [-5.882, 11.077, 17.273], [-7.926, 12.224, 21.006], [-7.952, 12.219, 18.551], [-7.905, 14.576, 22.251], [-7.921, 14.57, 17.162], [-1.811, 8.675, 21.004], [-1.795, 8.656, 18.55], [-1.804, 11.036, 22.254], [-1.841, 11.02, 17.275], [-3.844, 12.215, 21.018], [-3.846, 12.215, 18.589], [-3.844, 14.571, 22.254], [-3.813, 14.548, 17.274], [-5.873, 15.735, 20.972], [-5.879, 15.727, 18.518], [-5.89, 18.076, 22.249], [-5.879, 18.066, 17.163], [-7.59, -4.627, 14.72], [-5.236, -3.888, 14.763], [-7.055, -2.225, 14.748], [-8.872, -0.553, 14.753], [-4.713, -1.478, 14.721], [-6.528, 0.188, 14.753], [-8.341, 1.847, 14.752], [-2.35, -0.746, 14.721], [-4.164, 0.916, 14.782], [-5.988, 2.597, 14.749], [-7.806, 4.251, 14.721], [0.006, 0.01, 14.783], [-1.818, 1.667, 14.7], [-3.641, 3.335, 14.721], [-5.457, 5.005, 14.763], [-1.295, 4.075, 14.783], [-3.093, 5.747, 14.721], [-4.92, 7.405, 14.762], [-2.57, 8.148, 14.748], [-8.021, -3.272, 12.803], [-5.668, -2.532, 12.803], [-7.486, -0.864, 12.803], [-9.304, 0.803, 12.803], [-5.133, -0.124, 12.803], [-6.951, 1.544, 12.803], [-8.769, 3.211, 12.803], [-2.78, 0.617, 12.803], [-4.599, 2.284, 12.803], [-6.417, 3.952, 12.803], [-6.203, -4.94, 12.803], [-0.428, 1.358, 12.803], [-2.246, 3.025, 12.803], [-4.064, 4.692, 12.803], [-5.882, 6.36, 12.803], [-1.711, 5.434, 12.803], [-3.529, 7.1, 12.803], [-3.315, -1.791, 12.803], [-2.994, 9.508, 12.803], [-7.593, -4.631, 10.778], [-5.24, -3.89, 10.778], [-7.058, -2.223, 10.778], [-8.876, -0.556, 10.778], [-4.706, -1.482, 10.778], [-6.524, 0.185, 10.778], [-8.342, 1.852, 10.778], [-2.353, -0.741, 10.778], [-4.171, 0.926, 10.778], [-5.989, 2.593, 10.778], [-7.807, 4.26, 10.778], [0.0, 0.0, 10.778], [-1.818, 1.667, 10.778], [-3.636, 3.334, 10.778], [-5.454, 5.001, 10.778], [-1.283, 4.075, 10.778], [-3.101, 5.742, 10.778], [-4.919, 7.409, 10.778], [-2.567, 8.15, 10.778], [-8.021, -3.272, 8.753], [-5.668, -2.532, 8.753], [-7.486, -0.864, 8.753], [-9.304, 0.803, 8.753], [-5.133, -0.124, 8.753], [-6.951, 1.544, 8.753], [-8.769, 3.211, 8.753], [-2.78, 0.617, 8.753], [-4.599, 2.284, 8.753], [-6.417, 3.952, 8.753], [-6.203, -4.94, 8.753], [-0.428, 1.358, 8.753], [-2.246, 3.025, 8.753], [-4.064, 4.692, 8.753], [-5.882, 6.36, 8.753], [-1.711, 5.434, 8.753], [-3.529, 7.1, 8.753], [-3.315, -1.791, 8.753], [-2.994, 9.508, 8.753], [-7.593, -4.631, 6.818], [-5.24, -3.89, 6.818], [-7.058, -2.223, 6.818], [-8.876, -0.556, 6.818], [-4.706, -1.482, 6.818], [-6.524, 0.185, 6.818], [-8.342, 1.852, 6.818], [-2.353, -0.741, 6.818], [-4.171, 0.926, 6.818], [-5.989, 2.593, 6.818], [-7.807, 4.26, 6.818], [0.0, 0.0, 6.818], [-1.818, 1.667, 6.818], [-3.636, 3.334, 6.818], [-5.454, 5.001, 6.818], [-1.283, 4.075, 6.818], [-3.101, 5.742, 6.818], [-4.919, 7.409, 6.818], [-2.567, 8.15, 6.818]]}}, {"contact_thickness": "6 planes", "contact_strains": [0.0012, 0.0012], "area_A2": 100.12, "weight": 0.5, "values": {"electron_barrier_eV": 0.56, "hole_barrier_eV": 1.562, "work_function_of_slab_underside_eV": 5.072, "vacuum_level_change_on_adding_sheet_eV": -0.989, "rigid_work_of_separation_J_per_m2": 1.037, "spacing_between_outer_planes_A": 2.457}, "largest_force_eV_per_A": 0.017, "structure_from_learned_potential": {"cell_A": [[-2.032, 10.558, 0.0], [-8.128, -7.039, 0.0], [0.0, 0.0, 31.042]], "symbols": ["Ga", "Ga", "Te", "Te", "Ga", "Ga", "Te", "Te", "Ga", "Ga", "Te", "Te", "Ga", "Ga", "Te", "Te", "Ga", "Ga", "Te", "Te", "Ga", "Ga", "Te", "Te", "Ga", "Ga", "Te", "Te", "Co", "Co", "Co", "Co", "Co", "Co", "Co", "Co", "Co", "Co", "Co", "Co", "Co", "Co", "Co", "Co", "Co", "Co", "Co", "Co", "Co", "Co", "Co", "Co", "Co", "Co", "Co", "Co", "Co", "Co", "Co", "Co", "Co", "Co", "Co", "Co", "Co", "Co", "Co", "Co", "Co", "Co", "Co", "Co", "Co", "Co", "Co", "Co", "Co", "Co", "Co", "Co", "Co", "Co", "Co", "Co", "Co", "Co", "Co", "Co", "Co", "Co", "Co", "Co", "Co", "Co", "Co", "Co", "Co", "Co", "Co", "Co", "Co", "Co", "Co", "Co", "Co", "Co", "Co", "Co", "Co", "Co", "Co", "Co", "Co", "Co", "Co", "Co", "Co", "Co", "Co", "Co", "Co", "Co", "Co", "Co", "Co", "Co", "Co", "Co", "Co", "Co", "Co", "Co", "Co", "Co", "Co", "Co", "Co", "Co", "Co", "Co", "Co", "Co"], "positions_A": [[-10.146, -3.486, 22.686], [-10.182, -3.517, 20.23], [-10.156, -1.148, 23.991], [-10.107, -1.187, 18.868], [-12.174, 0.035, 22.691], [-12.142, -0.02, 20.234], [-12.179, 2.376, 23.993], [-12.167, 2.37, 19.014], [-8.108, 0.013, 22.734], [-8.087, -0.008, 20.278], [-8.105, 2.38, 23.99], [-8.111, 2.36, 19.011], [-10.145, 3.551, 22.73], [-10.136, 3.531, 20.298], [-10.146, 5.905, 23.984], [-10.123, 5.873, 19.022], [-4.068, 0.043, 22.734], [-4.083, -0.006, 20.28], [-4.048, 2.396, 23.994], [-4.08, 2.337, 18.874], [-6.078, 3.559, 22.692], [-6.056, 3.585, 20.232], [-6.064, 5.895, 23.998], [-6.07, 5.931, 18.865], [-8.09, 7.089, 22.739], [-8.095, 7.092, 20.285], [-8.111, 9.421, 24.042], [-8.112, 9.397, 18.828], [-7.604, -4.636, 16.627], [-5.23, -3.901, 16.609], [-7.058, -2.224, 16.609], [-8.887, -0.558, 16.611], [-4.702, -1.482, 16.61], [-6.522, 0.187, 16.61], [-8.34, 1.866, 16.624], [-2.34, -0.748, 16.624], [-4.163, 0.94, 16.61], [-5.98, 2.586, 16.586], [-7.818, 4.252, 16.58], [0.003, -0.001, 16.557], [-1.804, 1.66, 16.577], [-3.632, 3.333, 16.607], [-5.456, 4.998, 16.605], [-1.278, 4.083, 16.585], [-3.1, 5.745, 16.606], [-4.926, 7.406, 16.588], [-2.566, 8.164, 16.578], [-8.021, -3.272, 14.712], [-5.668, -2.532, 14.712], [-7.486, -0.864, 14.712], [-9.304, 0.803, 14.712], [-5.133, -0.124, 14.712], [-6.951, 1.544, 14.712], [-8.769, 3.211, 14.712], [-2.78, 0.617, 14.712], [-4.599, 2.284, 14.712], [-6.417, 3.952, 14.712], [-6.203, -4.94, 14.712], [-0.428, 1.358, 14.712], [-2.246, 3.025, 14.712], [-4.064, 4.692, 14.712], [-5.882, 6.36, 14.712], [-1.711, 5.434, 14.712], [-3.529, 7.1, 14.712], [-3.315, -1.791, 14.712], [-2.994, 9.508, 14.712], [-7.593, -4.631, 12.765], [-5.24, -3.89, 12.765], [-7.058, -2.223, 12.765], [-8.876, -0.556, 12.765], [-4.706, -1.482, 12.765], [-6.524, 0.185, 12.765], [-8.342, 1.852, 12.765], [-2.353, -0.741, 12.765], [-4.171, 0.926, 12.765], [-5.989, 2.593, 12.765], [-7.807, 4.26, 12.765], [0.0, 0.0, 12.765], [-1.818, 1.667, 12.765], [-3.636, 3.334, 12.765], [-5.454, 5.001, 12.765], [-1.283, 4.075, 12.765], [-3.101, 5.742, 12.765], [-4.919, 7.409, 12.765], [-2.567, 8.15, 12.765], [-8.021, -3.272, 10.828], [-5.668, -2.532, 10.828], [-7.486, -0.864, 10.828], [-9.304, 0.803, 10.828], [-5.133, -0.124, 10.828], [-6.951, 1.544, 10.828], [-8.769, 3.211, 10.828], [-2.78, 0.617, 10.828], [-4.599, 2.284, 10.828], [-6.417, 3.952, 10.828], [-6.203, -4.94, 10.828], [-0.428, 1.358, 10.828], [-2.246, 3.025, 10.828], [-4.064, 4.692, 10.828], [-5.882, 6.36, 10.828], [-1.711, 5.434, 10.828], [-3.529, 7.1, 10.828], [-3.315, -1.791, 10.828], [-2.994, 9.508, 10.828], [-7.593, -4.631, 8.883], [-5.24, -3.89, 8.883], [-7.058, -2.223, 8.883], [-8.876, -0.556, 8.883], [-4.706, -1.482, 8.883], [-6.524, 0.185, 8.883], [-8.342, 1.852, 8.883], [-2.353, -0.741, 8.883], [-4.171, 0.926, 8.883], [-5.989, 2.593, 8.883], [-7.807, 4.26, 8.883], [0.0, 0.0, 8.883], [-1.818, 1.667, 8.883], [-3.636, 3.334, 8.883], [-5.454, 5.001, 8.883], [-1.283, 4.075, 8.883], [-3.101, 5.742, 8.883], [-4.919, 7.409, 8.883], [-2.567, 8.15, 8.883], [-8.021, -3.272, 7.0], [-5.668, -2.532, 7.0], [-7.486, -0.864, 7.0], [-9.304, 0.803, 7.0], [-5.133, -0.124, 7.0], [-6.951, 1.544, 7.0], [-8.769, 3.211, 7.0], [-2.78, 0.617, 7.0], [-4.599, 2.284, 7.0], [-6.417, 3.952, 7.0], [-6.203, -4.94, 7.0], [-0.428, 1.358, 7.0], [-2.246, 3.025, 7.0], [-4.064, 4.692, 7.0], [-5.882, 6.36, 7.0], [-1.711, 5.434, 7.0], [-3.529, 7.1, 7.0], [-3.315, -1.791, 7.0], [-2.994, 9.508, 7.0]]}, "structure_after_dft": {"cell_A": [[-2.032, 10.558, 0.0], [-8.128, -7.039, 0.0], [0.0, 0.0, 31.042]], "symbols": ["Ga", "Ga", "Te", "Te", "Ga", "Ga", "Te", "Te", "Ga", "Ga", "Te", "Te", "Ga", "Ga", "Te", "Te", "Ga", "Ga", "Te", "Te", "Ga", "Ga", "Te", "Te", "Ga", "Ga", "Te", "Te", "Co", "Co", "Co", "Co", "Co", "Co", "Co", "Co", "Co", "Co", "Co", "Co", "Co", "Co", "Co", "Co", "Co", "Co", "Co", "Co", "Co", "Co", "Co", "Co", "Co", "Co", "Co", "Co", "Co", "Co", "Co", "Co", "Co", "Co", "Co", "Co", "Co", "Co", "Co", "Co", "Co", "Co", "Co", "Co", "Co", "Co", "Co", "Co", "Co", "Co", "Co", "Co", "Co", "Co", "Co", "Co", "Co", "Co", "Co", "Co", "Co", "Co", "Co", "Co", "Co", "Co", "Co", "Co", "Co", "Co", "Co", "Co", "Co", "Co", "Co", "Co", "Co", "Co", "Co", "Co", "Co", "Co", "Co", "Co", "Co", "Co", "Co", "Co", "Co", "Co", "Co", "Co", "Co", "Co", "Co", "Co", "Co", "Co", "Co", "Co", "Co", "Co", "Co", "Co", "Co", "Co", "Co", "Co", "Co", "Co", "Co", "Co", "Co", "Co"], "positions_A": [[-10.138, -3.494, 22.95], [-10.144, -3.503, 20.497], [-10.155, -1.154, 24.226], [-10.145, -1.168, 19.132], [-12.176, 0.024, 22.948], [-12.167, 0.023, 20.493], [-12.181, 2.364, 24.229], [-12.181, 2.401, 19.245], [-8.108, 0.004, 22.982], [-8.093, -0.018, 20.526], [-8.103, 2.366, 24.231], [-8.138, 2.346, 19.24], [-10.142, 3.542, 22.991], [-10.143, 3.54, 20.561], [-10.141, 5.897, 24.229], [-10.112, 5.875, 19.246], [-4.063, 0.033, 22.981], [-4.09, 0.026, 20.527], [-4.044, 2.384, 24.226], [-4.058, 2.378, 19.14], [-6.08, 3.539, 22.949], [-6.085, 3.545, 20.495], [-6.067, 5.88, 24.224], [-6.066, 5.892, 19.134], [-8.094, 7.074, 22.979], [-8.087, 7.095, 20.524], [-8.109, 9.408, 24.265], [-8.109, 9.407, 19.089], [-7.604, -4.631, 16.75], [-5.235, -3.892, 16.72], [-7.055, -2.218, 16.722], [-8.88, -0.559, 16.722], [-4.71, -1.482, 16.724], [-6.521, 0.181, 16.724], [-8.337, 1.863, 16.749], [-2.346, -0.75, 16.75], [-4.172, 0.932, 16.72], [-5.989, 2.585, 16.698], [-7.804, 4.264, 16.698], [0.0, 0.0, 16.68], [-1.822, 1.668, 16.696], [-3.639, 3.337, 16.733], [-5.449, 5.003, 16.732], [-1.276, 4.08, 16.698], [-3.103, 5.738, 16.732], [-4.926, 7.414, 16.698], [-2.564, 8.146, 16.697], [-8.021, -3.272, 14.791], [-5.668, -2.532, 14.791], [-7.486, -0.864, 14.791], [-9.304, 0.803, 14.791], [-5.133, -0.124, 14.791], [-6.951, 1.544, 14.791], [-8.769, 3.211, 14.791], [-2.78, 0.617, 14.791], [-4.599, 2.284, 14.791], [-6.417, 3.952, 14.791], [-6.203, -4.94, 14.791], [-0.428, 1.358, 14.791], [-2.246, 3.025, 14.791], [-4.064, 4.692, 14.791], [-5.882, 6.36, 14.791], [-1.711, 5.434, 14.791], [-3.529, 7.1, 14.791], [-3.315, -1.791, 14.791], [-2.994, 9.508, 14.791], [-7.593, -4.631, 12.72], [-5.24, -3.89, 12.72], [-7.058, -2.223, 12.72], [-8.876, -0.556, 12.72], [-4.706, -1.482, 12.72], [-6.524, 0.185, 12.72], [-8.342, 1.852, 12.72], [-2.353, -0.741, 12.72], [-4.171, 0.926, 12.72], [-5.989, 2.593, 12.72], [-7.807, 4.26, 12.72], [0.0, 0.0, 12.72], [-1.818, 1.667, 12.72], [-3.636, 3.334, 12.72], [-5.454, 5.001, 12.72], [-1.283, 4.075, 12.72], [-3.101, 5.742, 12.72], [-4.919, 7.409, 12.72], [-2.567, 8.15, 12.72], [-8.021, -3.272, 10.762], [-5.668, -2.532, 10.762], [-7.486, -0.864, 10.762], [-9.304, 0.803, 10.762], [-5.133, -0.124, 10.762], [-6.951, 1.544, 10.762], [-8.769, 3.211, 10.762], [-2.78, 0.617, 10.762], [-4.599, 2.284, 10.762], [-6.417, 3.952, 10.762], [-6.203, -4.94, 10.762], [-0.428, 1.358, 10.762], [-2.246, 3.025, 10.762], [-4.064, 4.692, 10.762], [-5.882, 6.36, 10.762], [-1.711, 5.434, 10.762], [-3.529, 7.1, 10.762], [-3.315, -1.791, 10.762], [-2.994, 9.508, 10.762], [-7.593, -4.631, 8.696], [-5.24, -3.89, 8.696], [-7.058, -2.223, 8.696], [-8.876, -0.556, 8.696], [-4.706, -1.482, 8.696], [-6.524, 0.185, 8.696], [-8.342, 1.852, 8.696], [-2.353, -0.741, 8.696], [-4.171, 0.926, 8.696], [-5.989, 2.593, 8.696], [-7.807, 4.26, 8.696], [0.0, 0.0, 8.696], [-1.818, 1.667, 8.696], [-3.636, 3.334, 8.696], [-5.454, 5.001, 8.696], [-1.283, 4.075, 8.696], [-3.101, 5.742, 8.696], [-4.919, 7.409, 8.696], [-2.567, 8.15, 8.696], [-8.021, -3.272, 6.774], [-5.668, -2.532, 6.774], [-7.486, -0.864, 6.774], [-9.304, 0.803, 6.774], [-5.133, -0.124, 6.774], [-6.951, 1.544, 6.774], [-8.769, 3.211, 6.774], [-2.78, 0.617, 6.774], [-4.599, 2.284, 6.774], [-6.417, 3.952, 6.774], [-6.203, -4.94, 6.774], [-0.428, 1.358, 6.774], [-2.246, 3.025, 6.774], [-4.064, 4.692, 6.774], [-5.882, 6.36, 6.774], [-1.711, 5.434, 6.774], [-3.529, 7.1, 6.774], [-3.315, -1.791, 6.774], [-2.994, 9.508, 6.774]]}}], "notes_on_the_results": {"notes": ["the sheet is chemically bound, by over 1 J/m², so mixed states may lie in its gap, and the barriers only say where the free sheet's edges would lie"]}, "run_times": ["starting structure from the learned potential PET-MAD, 2 runs (123 to 142 atoms): 66 to 87 s each on 16 vCPUs (AMD EPYC).", "r²SCAN+rVV10 relaxation in our DFT code, 2 runs (123 to 142 atoms): 2,062 to 2,542 s each on 60 vCPUs (AMD EPYC).", "r²SCAN+rVV10 single point in our DFT code, 2 runs (123 to 142 atoms): 1,924 to 2,824 s each on 60 vCPUs (AMD EPYC, Intel Xeon).", "r²SCAN+rVV10 single points on the whole and its two parts in our DFT code, 2 runs (123 to 142 atoms): 1,847 to 3,119 s each on 60 vCPUs (AMD EPYC, Intel Xeon)."]}